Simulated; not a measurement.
{"formula": "LaMoN3", "space_group": "Pm", "property": "effective masses", "method": {"name": "r²SCAN without spin–orbit coupling or phonons, as the bare bands' conductivity masses, averaged over each edge's carriers at 300 K", "program": "The DFT code and BoltzTraP2 26.3.1"}, "notes": ["A carrier's mass is the harmonic mean over directions.", "The distance to the next band is the least at one k-point, among the states within 0.1 eV of the edge.", "Coordinates of k are in the reciprocal axes of the conventional cell."], "caution": "Some of these results are doubtful; see the notes after them.", "values": {"electron_mass_mₑ": 0.46, "electron_masses_by_direction_mₑ": {"along b": 0.28, "at 4° from [101]": 0.43, "at 6° from [10−1]": 1.6}, "electron_density_of_states_mass_mₑ": 0.56, "effective_density_of_conduction_states_at_300_K_per_cm3": 1e+19, "conduction_bottom_at": "Γ", "distance_to_the_next_conduction_band_eV": 1.53, "hole_mass_mₑ": 1.0, "hole_masses_by_direction_mₑ": {"along [101]": 0.66, "along b": 0.7, "at 2° from [10−1]": 33}, "hole_density_of_states_mass_mₑ": 1.9, "effective_density_of_valence_states_at_300_K_per_cm3": 6.7e+19, "valence_top_at": "zone-boundary point k = (0, 0.5, 0)", "distance_to_the_next_valence_band_eV": 0.27}, "structure": {"cell": {"a": 5.812, "b": 3.885, "c": 6.004, "beta": 95.61}, "sites": [["La", "1a", 0, 0, 0], ["La", "1a", 0.4703, 0, 0.5178], ["Mo", "1b", -0.0046, 0.5, 0.4954], ["Mo", "1b", 0.5189, 0.5, 0.0073], ["N", "1a", 0.032, 0, 0.4168], ["N", "1a", 0.5366, 0, 0.9291], ["N", "1b", 0.2478, 0.5, 0.7153], ["N", "1b", 0.3307, 0.5, 0.2221], ["N", "1b", 0.7553, 0.5, 0.6546], ["N", "1b", 0.8168, 0.5, 0.1545]], "relaxed_in": "r²SCAN", "starting_structure": "a calculated one from the Alexandria database"}, "ground_state": {"method": "r²SCAN", "program": "dft", "energy_above_hull_meV_per_atom": 12, "magnetic_order": "none"}, "notes_on_the_results": {"notes": ["The gap of these bands, 0.48 eV, is well under HSE06's with spin–orbit coupling, 0.96, so a light band's mass is probably too light.", "The remaining notes are on the crystal's structure and ground state.", "The crystal lies 12 meV per atom above another structure of this formula, one from the Materials Project in space group C2/c.", "In r²SCAN, a gap as narrow as this crystal's is often half the real one, or less."], "on_the_method": {"known_error": "These bands' gap is far from HSE06's, which our tests don't cover, and a light band's mass can then be off by a factor of two or more."}}, "run_times": {"this_property": ["r²SCAN single point with band energies (10 atoms, 160 k-points, bands at 116 k-points): 35 s on 4 vCPUs (Intel Xeon).", "r²SCAN single point with band energies, 4 runs (10 atoms, 160 k-points): from 17 s (bands at 258 k-points) to 24 s (bands at 320 k-points) on 16 vCPUs (Intel Xeon), summing to 82 s.", "BoltzTraP2, band interpolation and Boltzmann transport (10 atoms, 3 bands, 626 irreducible k-points): 6 s on 4 vCPUs (AMD EPYC).", "Together these used 25 vCPU-minutes."]}}